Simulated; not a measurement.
{"formula": "GaN", "space_group": "P6_3mc", "property": "point defect", "of": {"defect": "Ba on Ga's site"}, "method": {"name": "r²SCAN supercell at one k-point, searched from several starting structures in PBEsol, corrected for its size, and set against HSE06's band edges, with the energies of the states that are stable or nearly so from a larger supercell of 140 atoms", "program": "VASP 6.6.1, with our DFT code for the band edges and the permittivity, and pydefect 0.10.1 for the correction", "known_error": "This sort of defect wasn't checked systematically, but donors' levels deeper than 0.1 eV were 0.4 eV from measured ones on average, and anion vacancies' 0.6 eV, and localised holes were up to 0.8 eV too deep; formation energies were 0.5 eV off for Schottky and Frenkel pairs, nearly all in halides, and a like calculation of neutral oxygen vacancies was 0.8 eV off; those tests had no larger supercell."}, "notes": ["Charges from +3 to −1 were calculated, in a supercell of 72 atoms whose images lie 9.5 Å apart. There, at one mean-value k-point, away from Γ, VASP relaxed 22 defect structures with PBEsol, and then, with r²SCAN, the best at each charge that the defect held. A relaxation stops, often at its first step in the second functional, once it is predicted to gain under 4 meV more in the first or 8 meV in the second, and that gain is counted. One that runs out of steps may have up to 50 meV left. The size correction (after Kumagai and Oba) uses a static permittivity of 9.6 to 10.6 by axis.", "The remaining notes are on the crystal's structure and ground state.", "The gap in r²SCAN is typically 20 to 30% too narrow, by our tests."], "caution": "Some of these results are doubtful; see the notes after them.", "structure": {"cell": {"a": 3.183, "c": 5.183}, "sites": [["Ga", "2b", "1/3", "2/3", 0], ["N", "2b", "1/3", "2/3", 0.3768]], "relaxed_in": "r²SCAN", "starting_structure": "a calculated one from the Materials Project"}, "values": {"host_band_gap_eV": 3.2, "stable_charges": [1, 0, -1], "further_charges_may_be_stable": true, "transition_levels": [{"charges": "+1/0", "above_valence_band_eV": null, "below_conduction_band_eV": null}, {"charges": "0/-1", "above_valence_band_eV": 1.16, "below_conduction_band_eV": 2.04}], "growth_for_these_energies": {"favours_the_defect": "most", "chemical_potentials_from_elements_at_0_K_eV": {"Ba": -1.44, "Ga": -0.28}, "in_equilibrium_with": ["N₂ gas at 1000 K and 1 bar", "solid BaGa₄ from the Materials Project"]}, "unpaired_electrons": {"+1": 2, "0": 1, "-1": 0}}, "ground_state": {"method": "r²SCAN", "program": "our DFT code", "energy_above_hull_meV_per_atom": 0, "magnetic_order": "none"}, "notes_on_the_results": {"notes": ["Aligned by the mean electrostatic potential, HSE06's valence-band top lies 0.56 eV below r²SCAN's, and its conduction-band bottom 0.30 eV above r²SCAN's, whose gap is 2.34 eV with the supercell's settings. Unless it is said below, a deep level stays put while those edges move, so its depth changes by that edge's shift.", "With r²SCAN, VASP also relaxed the states that are stable or nearly so in a larger supercell, of 140 atoms whose images lie 12.2 Å apart, and corrected them likewise. That changed their energies by −0.13 eV at +2, −0.14 eV at +1, −0.24 eV at 0, −0.23 eV at 0 with the hole trapped, −0.42 eV at 0 with the hole trapped in another way and −0.49 eV at −1. The results include those changes, while the structures, the relaxation that follows a capture and any other state's energy are the first cell's. Counting from the valence-band top, the first cell alone gave (+2/+1) at 0.22 eV; (+1/0) unsettled at 0.76 eV; (0/−1) at 1.40 eV. Not all of that is settled. A still larger cell might move (0/−1) and the formation energy by up to as much again, either way.", "The level (+1/0) isn't settled, since if the localised hole comes out too deep, it comes out too near the valence band. The crossing (+1/−1) doesn't depend on that, and lies 0.90 eV above the valence-band top. At the level (0/−1) the hole is localised on and around one N (one with 1 Ba and 4 Ga neighbours), though it is at the point of spreading. Its energy is taken from the orbital that it empties, in the distorted cell with that orbital filled, since r²SCAN would spread it out, and moves with the valence-band top from r²SCAN to HSE06.", "At a charge of −1, it has 4 N at 2.43 to 2.52 Å, where Ga had 4 N at 1.95 Å, and one N atom has moved 0.8 Å away from the defect's site. At a charge of +1, with two unpaired electrons and 73% of the atoms' spin on four N and one Ba, it has 4 N at 2.42 to 2.45 Å, where Ga had 4 N at 1.95 Å. At a charge of +2, with one unpaired electron and 68% of the atoms' spin on three N, it has 4 N at 2.40 to 2.47 Å, where Ga had 4 N at 1.95 Å. At a charge of 0 the defect has the localised hole. 33% of its orbital is on one N, with 15% on one Ba and 22% in all on two more N nearby. The first N's 4 bonds to Ga, of 1.90 to 2.35 Å, lengthen by between 0.03 and 0.20 Å, and its bond to Ba, of 2.52 Å, shortens by 0.11 Å.", "The following capture's numbers are only for information, and aren't settled, since the carrier is loosely trapped, and in GaN such a one's emission came out 0.8 eV too low. At a charge of 0 the defect can capture an electron from the conduction-band bottom, which frees 2.04 eV. The atoms then move, by 1.8 amu^½ Å in mass-weighted distance, and give 0.41 eV to phonons, so the emission peaks at 1.63 eV. Of that relaxation, 0.16 eV is the correction for the cell's size, mostly for the ions' polarisation beyond it. The motion and its forces are only those within the cell. By the forces that set off that motion, the phonons' mean energy is 56 meV, and so the Huang–Rhys factor is 7.3. That makes the band 0.35 eV wide at half its height in the cold, and 0.40 eV at 300 K. The two states' parabolas cross 1.6 eV up, which is the classical barrier to capture without light. Any error in HSE06's gap passes into these energies.", "At a charge of +2 the last hole lies on the host, is repelled by the defect, and is bound by less than the valence-band top moves from r²SCAN to HSE06, so that charge isn't counted. Whether a charge more positive than +1 is stable isn't known, since that turns on an energy that this method can't give.", "These numbers aren't settled, and are only for information. With the Fermi level at the valence-band top, the formation energy came out at 8.31 eV at a charge of +3 and 5.41 eV at +2. Counted from the valence-band top, the runs put the level (+2/+1) at 0.21 eV and the level (+1/0) at 0.65 eV.", "N₂ is taken as no richer than at 1000 K and 1 bar, and all else is at 0 K. The supercell's shape and volume were held, and the strain around this Ba reaches its images, so the formation energies may be too high or too low.", "In GaN, two holes that spread as far over their neighbours as this one still came out about 0.2 eV too deep in the larger supercell. The charge 0 is stable by only 0.25 eV, which is within this method's error, so it may not be stable at all. Each charge's spin was chosen at a k-point that splits degenerate levels, and in PBEsol unless another came close there, so a higher one may be the true one. Only the nearest neighbours are listed, so longer bonds may be left out. HSE06 often makes so wide a gap too narrow, by a few tenths of an eV or, in the widest, by over 2 eV, so levels may lie further from one edge or both than is given, and one just inside the true gap may be missed. The edges' error also passes into the formation energies of charged states, and of those with a shallow or localised carrier.", "The functionals r²SCAN, HSE06 and DD-RSH-CAM agree that this defect can turn positive (a donor level) or negative (an acceptor level), and that it is stable at a charge of +1, 0 and −1. A level counts here however deep it is, and needn't dope the crystal. Further charges may be stable in each. Of the levels that can be compared, (+1/0) differs most: HSE06 and DD-RSH-CAM put it 11% and 25% of the way up their gaps, and differ by 14% of the gap. Levels that aren't settled in r²SCAN are left out of this comparison, and the functionals may differ more on those. These results aren't independent: each hybrid starts from r²SCAN's structures and spins and tries no other charge, and r²SCAN takes HSE06's band edges.", "Across a series of dopants on Ga's site in this crystal, r²SCAN, HSE06 and DD-RSH-CAM mostly agree on the trend of the levels that all three give as values. Among 13 dopants, 24 pairs of those levels have the same charges and lie at least 5% of the gap apart in some functional, and all three put 23 of these pairs in the same order. That leaves out any level that one of them doesn't settle, on which they may agree less. On whether a dopant can turn positive, negative, both or neither anywhere in the gap, they agree for 11 of the 13 whose stable charges all three give."]}, "run_times": {"this_property": ["Our DFT code, r²SCAN single point (4 atoms, 245 k-points): 5 s on 4 vCPUs (AMD EPYC).", "Our DFT code, HSE06 single point (4 atoms, 245 k-points): 9 s on 16 vCPUs (AMD EPYC).", "Our DFT code, r²SCAN single point with band energies (4 atoms, 486 k-points, bands at 4 k-points): 3 s on 4 vCPUs (AMD EPYC).", "Our DFT code, r²SCAN DFPT Γ-point phonons, permittivity and Born charges with their ground state (4 atoms, 486 k-points, further k-points of its own for the field's response): 17 s on 4 vCPUs (AMD EPYC).", "pydefect, finite-size charge corrections, 36 runs: 2 to 4 s each on 4 vCPUs, summing to 90 s.", "Its runs, timed or not, include those on the perfect crystal, and any on an element, but not those behind its hull of competing phases."]}}